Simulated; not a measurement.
{"formula": "La6Bi2ON", "space_group": "Fm-3m", "property": "orbital make-up of the electronic states", "method": {"name": "r²SCAN+rVV10, with Löwdin's projections of the states", "program": "our DFT code", "known_error": "In our tests on 61 crystals, our DFT code and VASP agreed within 0.05 eV on a centre and 1 point on a share nine times in ten, but another choice of orbitals often changes a share by 10 to 60% of itself, and typically moves a centre by 0.1 eV, or by 0.3 for an early metal's d and 0.7 for a metal's p."}, "notes": ["Our DFT code projects the states on free atoms' orbitals, made orthogonal by Löwdin's method, and our own script averages over energy, so counts and shares are approximate.", "A shell's centre is the mean energy of the middle 80% of its filled states, over all its element's atoms, and its marks are the means around their 10% and 90% points. Its count includes its share of the bonds, so a formally empty shell has one too.", "What a shell has below the lowest energy that is counted, as in the 2s bands of N, O and F, is left out, so its count can be short.", "Energies are from the Fermi level, and states are counted down to −12 eV, or −17 for Bi 6s. A shell may have gaps between its marks, so its centre is a mean and needn't be a level. Weight in a distant band can pull a mark far out, and the centre too.", "Densities of states are of both spins, and are converged to about 5%, except beside narrow peaks and in dips. Those at the Fermi level are averaged over about 0.1 eV, so beside a steep edge they take in its tail.", "The rest of the states lies in shells that aren't named, such as most elements' outer s, or in no orbital, as between the atoms. Most metals' empty p shells aren't projected on, so their neighbours' counts and shares take in part of that weight.", "The d shell of La is wide enough to take in part of the neighbours' states, so its weight in the filled states and at the Fermi level can be too high.", "The f shell of La is empty in the free atom, so its count is mixed in from other states, and its weight in the filled states and at the Fermi level depends much on the projection.", "These states are calculated without spin–orbit coupling, which would split Bi 6p."], "values": {"filled_shells": {"La 5d": {"electrons_per_atom": 2.0, "centre_eV": -2.06, "lower_mark_eV": -5.5, "upper_mark_eV": -0.2}, "La 4f": {"electrons_per_atom": 0.2, "centre_eV": -1.93, "lower_mark_eV": -4.7, "upper_mark_eV": -0.1}, "Bi 6s": {"electrons_per_atom": 1.6, "centre_eV": -11.27, "lower_mark_eV": -11.4, "upper_mark_eV": -11.2}, "Bi 6p": {"electrons_per_atom": 3.5, "centre_eV": -2.97, "lower_mark_eV": -3.7, "upper_mark_eV": -2.2}, "O 2p": {"electrons_per_atom": 4.7, "centre_eV": -5.43, "lower_mark_eV": -5.7, "upper_mark_eV": -3.9}, "N 2p": {"electrons_per_atom": 3.8, "centre_eV": -3.36, "lower_mark_eV": -4.4, "upper_mark_eV": -3.1}}, "states_at_the_fermi_level_per_eV_per_atom": 0.89, "mean_states_per_eV_per_atom_in_ranges_from_the_fermi_level": {"−1.5 to 0 eV": 0.46, "−0.3 to 0 eV": 0.82, "0 to 0.3 eV": 0.86, "0 to 1.5 eV": 1.09}, "shares_at_the_fermi_level_percent": {"La 5d": 76, "La 4f": 13, "Bi 6p": 4, "N 2p": 1, "O 2p": 1, "the rest": 5}, "states_at_the_fermi_level_per_eV_per_atom_of_its_element": {"La 5d": 1.13, "La 4f": 0.19, "Bi 6s": 0.018, "Bi 6p": 0.19, "O 2p": 0.069, "N 2p": 0.082}}, "structure": {"cell": {"a": 10.138}, "sites": [["La", "24e", 0.2516, 0, 0], ["Bi", "8c", 0.25, 0.25, 0.25], ["O", "4a", 0, 0, 0], ["N", "4b", 0.5, 0.5, 0.5]], "relaxed_in": "r²SCAN+rVV10", "starting_structure": "a calculated one from the Alexandria database"}, "ground_state": {"method": "r²SCAN+rVV10", "program": "our DFT code", "energy_above_hull_meV_per_atom": 77, "magnetic_order": "none"}, "notes_on_the_results": {"notes": ["Within 1.5 eV of the Fermi level the density of states, per eV and atom and averaged over about 0.1 eV, is highest (1.45) at +0.65 eV. Within 1.5 eV of the Fermi level it is lowest (0.038) at the lower end of that range."]}, "run_times": {"this_property": ["Our DFT code, r²SCAN+rVV10 single point with density of states (10 atoms, 6×6×6 k-mesh, 11×11×11 k-mesh for the density of states): 18 s on 16 vCPUs (AMD EPYC)."]}}